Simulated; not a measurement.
{"formula": "Ag2SbSeS2", "space_group": "Cmc2_1", "property": "Bader charges", "method": {"name": "r²SCAN+rVV10, with Bader's analysis of the density", "program": "our DFT code", "known_error": "In our tests on over 100 crystals, our DFT code's and VASP's mean charges of an element differed by 0.01 e in the median, and by about 0.3 e at most, in perchlorates, where our DFT code's match a calculation with all the electrons."}, "notes": ["A Bader charge is not an oxidation state: in a salt it's usually smaller, and in an alloy it also counts how the atoms share the space.", "Our own script averages the atoms' charges, and gives any maximum of the density on a bond between two like atoms of a non-metal or metalloid to those atoms.", "Electrons between the atoms, as in an electride, count as an atom's unless the density has a maximum there.", "The values leave out spin–orbit coupling."], "structure": {"cell": {"a": 11.975, "b": 6.86, "c": 7.395}, "sites": [["Ag", "8b", 0.182, 0.2028, 0], ["Sb", "4a", 0, 0.2875, 0.4593], ["Se", "4a", 0, 0.3625, 0.85], ["S", "8b", 0.1624, 0.1339, 0.3295]], "relaxed_in": "r²SCAN+rVV10", "starting_structure": "a calculated one from the Alexandria database"}, "values": {"mean_charges_e": {"Ag": 0.41, "Sb": 1.22, "Se": -0.56, "S": -0.75}, "mean_basin_volumes_Å3": {"Ag": 22.4, "Sb": 24.2, "Se": 30.4, "S": 26.2}}, "ground_state": {"method": "r²SCAN+rVV10", "program": "our DFT code", "energy_above_hull_meV_per_atom": 119, "magnetic_order": "none"}, "run_times": {"this_property": ["Our DFT code, r²SCAN+rVV10 single point with Bader charges (12 atoms, 300 k-points): 26 s on 16 vCPUs (AMD EPYC)."]}}